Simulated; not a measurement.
{"formula": "YMnAl11", "space_group": "C2/m", "property": "plasma frequency and Fermi velocity", "method": {"name": "r²SCAN", "program": "The DFT code and BoltzTraP2 26.3.1", "known_error": "In our tests on 28 metals, its plasma frequencies missed the measured ones by 13% in the median and were mostly too high, most of all in the magnets Fe and FeSn, at 1.7 and 2.6 times the measured."}, "notes": ["BoltzTraP2 interpolated the bands from 16322 irreducible k-points. The sums over the Fermi surface are at 300 K, without spin–orbit coupling. The plasma frequency is Drude's, unscreened. All electrons are taken to have one mean free path λ, which isn't calculated. Correlations that make electrons heavier are left out.", "These are the figures of the magnetic order that is given, and can change much with that order.", "The remaining notes are on the crystal's structure and ground state.", "r²SCAN can give a metal moments that are too large, or that the real one lacks, and can choose the wrong order."], "values": {"plasma_frequency_eV": 4.03, "rms_fermi_velocity_1e5_m_per_s": 5.08, "resistivity_times_mean_free_path_1e-16_ohm_m2": 16.9, "lowest_plasma_frequency_eV": 3.18, "highest_plasma_frequency_eV": 4.44, "resistivity_times_mean_free_path_along_best_axis_1e-16_ohm_m2": 14.3, "resistivity_times_mean_free_path_along_worst_axis_1e-16_ohm_m2": 24.6}, "structure": {"cell": {"a": 5.184, "b": 12.727, "c": 7.026, "beta": 111.04}, "sites": [["Y", "2a", 0, 0, 0], ["Mn", "2d", 0, 0.5, 0.5], ["Al", "2c", 0, 0, 0.5], ["Al", "4e", 0.25, 0.25, 0], ["Al", "8j", 0.1052, 0.3922, 0.2242], ["Al", "8j", 0.1916, 0.1732, 0.3599]], "relaxed_in": "r²SCAN", "starting_structure": "a calculated one from the Alexandria database"}, "ground_state": {"method": "r²SCAN", "program": "dft", "energy_above_hull_meV_per_atom": 37, "magnetic_order": "antiferromagnetic"}, "notes_on_the_results": {"notes": ["The plasma frequency is 4.44 eV at 17° from the normal to the bc plane, 4.35 at 17° from c and 3.18 along b, with a root mean square of 4.03. On their own k-mesh, these sums have 0.40 states per eV and atom at the Fermi level.", "The resistivity times λ is 14.3 × 10⁻¹⁶ Ω m² at 10° from the normal to the bc plane, 15.0 at 10° from c and 24.6 along b, with a harmonic mean of 16.9."]}, "run_times": {"this_property": ["r²SCAN single point with band energies, 58 runs (26 atoms, 240 k-points, spin-polarised): from 41 s (bands at 54 k-points) to 3.6 min (bands at 583 k-points) on 16 vCPUs, summing to 84 min.", "BoltzTraP2, band interpolation and Boltzmann transport, 5 runs (26 atoms, 22 bands): from 3 s (54 irreducible k-points) to 46 s (2,631 irreducible k-points) on 4 vCPUs (AMD EPYC), summing to 71 s.", "BoltzTraP2, band interpolation and Boltzmann transport, 2 runs (26 atoms, 22 bands): 5.2 min (7,865 irreducible k-points) and 29 min (16,322 irreducible k-points) on 32 vCPUs.", "Together these used 41 vCPU-hours."]}}